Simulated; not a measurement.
{"formula": "SiO2", "space_group": "P2_1/c", "property": "Seebeck coefficient against doping and temperature", "of": {"carriers": "electrons"}, "method": {"name": "Boltzmann equation at a constant relaxation time, on r²SCAN's bands with spin–orbit coupling", "program": "The DFT code and BoltzTraP2 26.3.1", "known_error": "In our only tests with gaps over 1 eV in r²SCAN, on three oxides and TiCoSb, whose gaps reach 2.2 eV, it fell short of all 14 measured coefficients, typically by a third."}, "notes": ["BoltzTraP2 interpolated the bands from 126 k-points that symmetry leaves distinct, and misses further points near the edges by about 1 meV.", "Each mass is that of one parabolic band with as many electrons and the same conductivity or Seebeck coefficient.", "The values without an axis are for grains of all orientations side by side. In so low a symmetry the axes are the conductivity's principal ones, which are found anew at each doping and temperature.", "While one sign of carrier conducts, the coefficient depends on how the relaxation time changes with energy, and not on its length. The second set of values has scattering in proportion to the density of states, which in doped crystals missed measurements by more, nearly always falling short, and sometimes had the wrong sign.", "The highest power factor is sought among the dopings of 10¹⁷ to 10²¹ per cm³ that give the coefficient the carriers' own sign, and leave the Fermi level within 0.5 eV of the gap.", "Doping only moves the Fermi level in the static crystal's bands, which is crude at 10²¹ per cm³. Phonon drag and polarons are left out, and whether the crystal can be so doped or so heated isn't calculated.", "The remaining notes are on the crystal's structure and ground state.", "The gap in r²SCAN is typically 20 to 30% too narrow, by our tests."], "caution": "Some of these results are doubtful; see the notes after them.", "structure": {"cell": {"a": 8.524, "b": 4.939, "c": 9.796, "beta": 124.09}, "sites": [["Si", "4e", 0.1241, 0.107, 0.2876], ["Si", "4e", 0.374, 0.2414, 0.6628], ["O", "4e", 0.057, 0.7041, 0.768], ["O", "4e", 0.1988, 0.1602, 0.1708], ["O", "4e", 0.2959, 0.164, 0.4754], ["O", "4e", 0.4723, 0.5197, 0.2796]], "relaxed_in": "r²SCAN", "starting_structure": "a calculated one from the Materials Project"}, "values": {"net_doping_per_cm3": [1e+18, 1e+19, 1e+20, 1e+21], "seebeck_coefficient_microvolt_per_K": {"300 K": [-413, -222, -73, null], "600 K": [-503, -307, -131, null], "900 K": [-556, -359, -174, null]}, "seebeck_coefficient_with_scattering_by_density_of_states_microvolt_per_K": {"300 K": [-364, -179, -49, null], "600 K": [-456, -262, -95, null], "900 K": [-508, -312, -133, null]}, "seebeck_coefficient_by_axis_microvolt_per_K": {"best conducting": {"300 K": [-413, -222, -73, null], "600 K": [-503, -307, -131, null], "900 K": [-556, -359, -174, null]}, "second": {"300 K": [-413, -222, -73, null], "600 K": [-503, -307, -131, null], "900 K": [-557, -360, -174, null]}, "third": {"300 K": [-413, -222, -72, null], "600 K": [-503, -307, -131, null], "900 K": [-556, -359, -174, null]}}, "conductivity_over_relaxation_time_1e18_per_ohm_m_s": {"300 K": [0.052, 0.52, 5.1, null], "600 K": [0.051, 0.51, 5.0, null], "900 K": [0.05, 0.5, 4.9, null]}, "conductivity_over_relaxation_time_by_axis_1e18_per_ohm_m_s": {"best conducting": {"300 K": [0.053, 0.52, 5.1, null], "600 K": [0.052, 0.52, 5.1, null], "900 K": [0.051, 0.51, 5.0, null]}, "second": {"300 K": [0.052, 0.52, 5.0, null], "600 K": [0.051, 0.51, 5.0, null], "900 K": [0.05, 0.5, 4.9, null]}, "third": {"300 K": [0.051, 0.51, 5.0, null], "600 K": [0.05, 0.5, 4.9, null], "900 K": [0.049, 0.49, 4.9, null]}}, "fermi_level_above_the_conduction_band_bottom_eV": {"300 K": [-0.06, 0.01, 0.14, null], "600 K": [-0.17, -0.05, 0.12, null], "900 K": [-0.31, -0.12, 0.1, null]}, "conductivity_mass_in_electron_masses": {"300 K": [0.54, 0.54, 0.56, null], "600 K": [0.55, 0.55, 0.56, null], "900 K": [0.56, 0.56, 0.57, null]}, "seebeck_mass_in_electron_masses": {"300 K": [0.54, 0.54, 0.54, null], "600 K": [0.54, 0.54, 0.54, null], "900 K": [0.54, 0.54, 0.55, null]}, "highest_power_factor_over_relaxation_time_1e10_W_per_m_K2_s": {"300 K": 3.1, "600 K": 8.6, "900 K": 16}, "doping_at_that_power_factor_per_cm3": {"300 K": 4e+19, "600 K": 1e+20, "900 K": 2e+20}, "seebeck_coefficient_at_that_power_factor_microvolt_per_K": {"300 K": -130, "600 K": -131, "900 K": -132}, "gap_of_these_bands_eV": 6.33}, "ground_state": {"method": "r²SCAN", "program": "dft", "energy_above_hull_meV_per_atom": 8, "magnetic_order": "none"}, "notes_on_the_results": {"notes": ["The bands have a gap of 6.33 eV, against a gap of 6.33 eV without spin–orbit coupling.", "Within 0.3 eV of their bottom, the conduction bands have minima at Γ (one valley).", "A null Seebeck coefficient at one doping is where the Fermi level would lie over 0.5 eV beyond the gap, which wasn't calculated.", "The remaining notes are on the crystal's structure and ground state.", "The crystal lies 8 meV per atom above another structure of this formula, a measured one (COD 9005017) in space group P3_221."]}, "run_times": {"this_property": ["r²SCAN+SOC single point with band energies, 3 runs (24 atoms, 32 k-points): from 27 s (bands at 41 k-points) to 35 s (bands at 66 k-points) on 16 vCPUs (AMD EPYC), summing to 90 s.", "BoltzTraP2, band interpolation and Boltzmann transport (24 atoms, 13 bands, 126 irreducible k-points): 4 s on 4 vCPUs (AMD EPYC).", "BoltzTraP2, band interpolation and search for valleys (24 atoms, 13 bands, 126 irreducible k-points): 2 s on 4 vCPUs (AMD EPYC).", "Together these used 24 vCPU-minutes."]}}